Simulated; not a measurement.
{"film": "amorphous Ga–Zn oxide (Ga:Zn = 1:1)", "defect": "none", "method": "Plane-wave PAW DFT in VASP 6.6.1, with the potentials In_d, Ga_d_GW, Zn, O and H, at 450 eV, in a periodic amorphous cell of about 72 metal atoms, made self-consistent at the one k-point (¼, ¼, ¼). Each run begins with a rough one in PBEsol, which in a charged cell gives a BRMIX warning, as it starts from neutral atoms. Every run is a single point at a structure that r²SCAN relaxed in our DFT code, in a cell that a learned potential had quenched. r²SCAN and LAK are meta-GGAs, and HSE06 is a screened hybrid. A quadrupole coupling, as NMR sees it, is C_Q = eQV_zz/h, where V_zz is the largest principal value in size of the electric field gradient at the nucleus, with the atoms at rest and no spin. η is that tensor's asymmetry, from 0 to 1, and near 1 the sign of C_Q means little. Q is 2.85783 for ²H, −25.58 for ¹⁷O, 772 for ¹¹⁵In, 107 for ⁷¹Ga and 122 for ⁶⁷Zn, in mb (Pyykkö, Mol. Phys. 116, 1328, 2018), the last good to 8%. The cores are frozen, so their polarisation is left out. Semicore r²SCAN frees the s and p shells under the metals' d shells, with their _sv_GW potentials at 520 eV. In, Ga and Zn count as bonded to O within 2.65, 2.35 and 2.5 Å, and to H within 2.45, 2.2 and 2.25, and H to O within 1.3.", "film's_making": "The film is modelled by 8 cubic, periodic and stoichiometric cells of 162 atoms, with no surface and no hydrogen of their own. A learned potential cooled each from a melt, at 10 K/ps from 1,900 to 700 K, at no pressure. r²SCAN relaxed the cells to zero pressure, though a cube keeps a shear stress of about 1 GPa, and aged them: it put a vacancy (neutral, and +2) or a proton at each O, or a hydride beside each metal atom, relaxed, undid that and relaxed again, and kept any form that was over 0.04 eV lower with no O–O or metal–metal bond. A wider search can still find lower ones. A sputtered or ALD film isn't made so, and its structure may differ.", "known_errors": "Against PySCF's r²SCAN with all electrons in 11 small molecules, the gradients at In, Ga and Zn were on average 10 to 12% too small with the usual potentials, and 2 to 4% with semicore ones, which free the next s and p shells. With either they were about 4% too small at O, and 3% too large at H. In four cells of amorphous InGaZnO₄, semicore potentials raised In's by 10%, Ga's by 9% and Zn's by 4%. No value here is corrected for that. In five defects' cells with the usual potentials, a cutoff of 600 eV or four k-points moved an element's in r²SCAN by under 1% on average. No larger cell was tried, and no second code has repeated a film.", "lab_check": "Against seven measured couplings of Zn, Ga and O in crystalline oxides and hydroxides, r²SCAN's median miss was 20%, which misses our bar of 15%, LAK's 20% and HSE06's 18%. r²SCAN's were 20 to 26% too small at three Ga, 43% at the one Zn, and up to 17% too large at three O. With semicore potentials, which we tried afterwards, its median miss was 18%. We found none at In or H, or in a film.", "series": "Quadrupole couplings: perfect cells of amorphous Ga–Zn oxide (Ga:Zn = 1:1)", "cell": {"name": "cell 1", "atoms": "Ga36 Zn36 O90", "side_Å": 12.61, "film's_density_g/cm³": 5.17}, "⁷¹Ga": {"columns": "the atom (and its neighbours), its shortest and longest bonds in Å, C_Q in MHz in r²SCAN, LAK, HSE06 and semicore r²SCAN, and η in r²SCAN", "rows": ["0 (4 O) 1.84 1.87 12.6 12.5 13.1 14.0 0.61", "1 (4 O) 1.84 1.90 7.3 7.3 7.5 8.2 0.68", "2 (4 O) 1.79 1.89 -19.3 -19.4 -20.2 -20.9 0.98", "3 (4 O) 1.80 1.90 14.3 14.4 15.1 15.7 0.59", "4 (4 O) 1.81 1.85 -3.3 -3.4 -3.5 -3.6 0.87", "5 (5 O) 1.84 2.06 -11.1 -11.2 -11.6 -11.9 0.36", "6 (4 O) 1.81 1.86 -8.8 -8.8 -9.0 -9.7 0.81", "7 (4 O) 1.81 1.91 20.1 20.3 20.8 21.4 0.69", "8 (5 O) 1.86 1.97 13.4 13.4 13.8 14.7 0.49", "9 (4 O) 1.80 1.86 13.8 13.7 14.4 -15.2 0.98", "10 (4 O) 1.78 1.85 -15.4 -15.4 -16.4 -17.1 0.79", "11 (4 O) 1.82 1.89 -17.3 -17.4 -17.9 -18.9 0.77", "12 (4 O) 1.78 1.89 -20.7 -20.6 -21.7 -22.3 0.78", "13 (4 O) 1.81 1.96 24.6 24.7 25.6 26.6 0.72", "14 (4 O) 1.85 1.94 20.2 20.2 21.1 22.1 0.58", "15 (4 O) 1.83 1.85 -16.4 -16.4 -17.2 -17.8 0.72", "16 (4 O) 1.78 1.90 -22.6 -22.7 -23.7 -24.8 0.43", "17 (4 O) 1.80 1.87 16.5 16.4 17.2 18.0 0.71", "18 (4 O) 1.81 1.89 11.9 12.0 12.4 13.5 0.87", "19 (4 O) 1.83 1.86 10.8 10.7 11.2 12.1 0.71", "20 (5 O) 1.86 2.11 -11.3 -11.4 -11.7 -12.4 0.57", "21 (4 O) 1.83 1.95 -18.3 -18.3 -19.1 -20.1 0.86", "22 (5 O) 1.88 2.09 -22.3 -22.8 -23.1 -24.2 0.28", "23 (4 O) 1.81 1.92 -19.9 -19.8 -20.7 -22.3 0.38", "24 (4 O) 1.79 1.92 23.5 23.8 24.5 24.8 0.27", "25 (4 O) 1.83 1.87 5.7 5.7 6.0 6.2 0.79", "26 (4 O) 1.82 1.89 -15.3 -15.3 -16.0 -16.7 0.09", "27 (4 O) 1.83 1.88 20.5 20.4 21.1 22.2 0.44", "28 (5 O) 1.82 2.32 -25.9 -26.1 -27.0 -28.0 0.60", "29 (4 O) 1.81 1.89 18.9 18.9 19.7 20.5 0.45", "30 (4 O) 1.82 1.89 12.3 12.3 12.8 13.7 0.05", "31 (4 O) 1.83 1.87 -14.0 -14.0 -14.4 -16.1 0.65", "32 (4 O) 1.82 1.93 -23.0 -23.1 -24.1 -25.1 0.80", "33 (4 O) 1.88 1.89 12.7 12.7 13.0 14.1 0.81", "34 (5 O) 1.90 2.03 7.0 7.1 7.2 8.1 0.46", "35 (4 O) 1.80 1.86 -18.0 -18.0 -19.0 -19.8 0.33"], "mean_size_of_C_Q_MHz": {"all": {"r²SCAN": 15.8, "LAK": 15.8, "HSE06": 16.5, "semicore r²SCAN": 17.3}, "the 30 with 4 O": {"r²SCAN": 15.9, "LAK": 15.9, "HSE06": 16.6, "semicore r²SCAN": 17.4}, "the 6 with 5 O": {"r²SCAN": 15.2, "LAK": 15.3, "HSE06": 15.7, "semicore r²SCAN": 16.5}}}, "⁶⁷Zn": {"columns": "the atom (and its neighbours), its shortest and longest bonds in Å, C_Q in MHz in r²SCAN, LAK, HSE06 and semicore r²SCAN, and η in r²SCAN", "rows": ["36 (4 O) 1.85 2.04 -20.3 -20.4 -21.2 -21.2 0.41", "37 (4 O) 1.93 2.02 15.5 15.8 15.8 15.6 0.40", "38 (4 O) 1.93 2.00 7.3 7.3 7.6 -7.6 0.92", "39 (5 O) 1.93 2.40 15.8 16.0 16.1 16.5 0.91", "40 (4 O) 1.96 2.05 20.6 21.0 20.7 22.2 0.24", "41 (4 O) 1.93 2.06 -15.4 -15.6 -16.0 -16.4 0.34", "42 (4 O) 1.89 2.46 43.3 44.2 43.9 44.8 0.15", "43 (4 O) 1.92 2.05 14.6 14.8 15.0 15.3 0.78", "44 (4 O) 1.90 2.07 -24.9 -25.2 -26.3 -25.5 0.38", "45 (4 O) 1.92 2.46 35.8 36.6 36.2 37.3 0.25", "46 (4 O) 1.98 2.09 7.2 7.4 7.3 7.7 0.13", "47 (4 O) 1.93 2.04 16.3 16.4 16.3 16.7 0.85", "48 (4 O) 1.92 2.02 11.0 11.2 11.2 10.9 0.36", "49 (4 O) 1.93 2.03 -10.9 -11.0 -11.2 -11.4 0.64", "50 (4 O) 1.92 2.08 20.4 20.7 20.8 21.0 0.82", "51 (5 O) 1.99 2.35 -14.8 -15.3 -15.3 -14.9 0.73", "52 (4 O) 1.87 1.97 -18.8 -19.0 -19.8 -19.6 0.23", "53 (4 O) 1.91 2.00 6.4 6.5 6.4 6.2 0.65", "54 (5 O) 1.90 2.37 -25.9 -26.2 -27.4 -26.6 0.50", "55 (4 O) 1.88 2.13 25.4 25.9 26.0 25.5 0.72", "56 (4 O) 1.84 2.18 30.2 30.8 31.1 30.8 0.74", "57 (4 O) 1.94 2.03 -17.2 -17.5 -17.9 -17.7 0.90", "58 (5 O) 1.94 2.39 -9.8 -10.1 -10.2 -10.5 0.41", "59 (4 O) 1.93 2.21 29.1 29.7 29.4 31.1 0.90", "60 (4 O) 1.92 2.05 -19.5 -19.8 -20.4 -20.5 0.57", "61 (5 O) 1.97 2.43 -7.9 -8.0 -8.0 -8.7 0.71", "62 (4 O) 1.89 2.05 -20.6 -20.8 -21.6 -21.6 0.95", "63 (4 O) 1.92 2.16 26.1 26.6 26.4 26.4 0.43", "64 (5 O) 1.95 2.23 13.8 13.8 13.7 13.7 0.38", "65 (4 O) 1.94 2.21 29.2 29.7 29.6 29.8 0.02", "66 (4 O) 1.91 2.08 -25.2 -25.3 -26.2 -26.1 0.45", "67 (4 O) 1.88 2.08 37.4 38.1 37.7 39.0 0.55", "68 (4 O) 1.88 2.10 -23.8 -24.1 -24.6 -25.1 0.80", "69 (4 O) 1.89 2.05 23.7 24.1 24.1 23.8 0.84", "70 (4 O) 1.87 2.02 -18.1 -18.2 -18.8 -18.8 0.18", "71 (5 O) 1.99 2.27 18.6 19.1 18.9 20.0 0.16"], "mean_size_of_C_Q_MHz": {"all": {"r²SCAN": 20.0, "LAK": 20.3, "HSE06": 20.5, "semicore r²SCAN": 20.7}, "the 29 with 4 O": {"r²SCAN": 21.2, "LAK": 21.5, "HSE06": 21.7, "semicore r²SCAN": 21.9}, "the 7 with 5 O": {"r²SCAN": 15.2, "LAK": 15.5, "HSE06": 15.6, "semicore r²SCAN": 15.9}}}, "¹⁷O": {"columns": "the atom (and its neighbours), its shortest and longest bonds in Å, C_Q in MHz in r²SCAN, LAK, HSE06 and semicore r²SCAN, and η in r²SCAN", "rows": ["72 (GaZn3) 1.85 2.43 4.02 3.81 4.16 4.03 0.60", "73 (Ga2) 1.78 1.78 -4.97 -4.66 -5.19 -4.99 0.89", "74 (GaZn2) 1.80 1.93 5.72 5.29 5.91 5.74 0.19", "75 (Ga2Zn) 1.85 1.99 -5.05 -4.74 -5.25 -5.07 0.69", "76 (GaZn2) 1.85 1.94 -4.22 -3.99 -4.37 -4.23 0.67", "77 (GaZn2) 1.81 1.93 4.80 4.46 5.01 4.80 0.20", "78 (GaZn3) 1.87 2.12 2.24 2.11 2.38 2.24 0.62", "79 (Ga2Zn) 1.79 2.37 4.07 3.81 4.25 4.09 0.86", "80 (GaZn3) 1.84 2.03 1.84 1.74 1.89 1.85 0.85", "81 (Ga3) 1.84 1.90 6.37 5.91 6.59 6.38 0.17", "82 (GaZn3) 1.82 2.05 -2.64 -2.52 -2.74 -2.66 0.64", "83 (GaZn2) 1.80 1.93 4.68 4.33 4.85 4.68 0.51", "84 (Ga3) 1.85 2.03 4.91 4.61 5.09 4.92 0.37", "85 (Ga2Zn) 1.86 1.96 6.50 6.12 6.65 6.51 0.39", "86 (Ga2Zn) 1.84 2.06 5.67 5.39 5.83 5.68 0.30", "87 (GaZn2) 1.81 1.95 -4.60 -4.39 4.76 -4.62 0.99", "88 (Ga2Zn) 1.80 1.93 5.48 5.23 5.58 5.48 0.47", "89 (Ga3) 1.85 1.89 5.90 5.44 6.14 5.92 0.06", "90 (GaZn3) 1.87 2.08 3.04 2.94 3.10 3.03 0.87", "91 (Ga2Zn) 1.83 2.00 5.18 4.80 5.37 5.20 0.53", "92 (Ga2Zn) 1.82 2.04 5.71 5.39 5.87 5.73 0.67", "93 (Ga3Zn) 1.81 2.32 -3.13 -2.98 -3.27 -3.14 0.43", "94 (Ga2Zn) 1.87 1.99 -4.95 -4.74 -5.13 -4.96 0.89", "95 (Ga2Zn) 1.85 2.03 6.65 6.31 6.81 6.67 0.37", "96 (Ga2Zn) 1.85 1.94 4.63 4.38 4.75 4.64 0.60", "97 (GaZn3) 1.89 2.13 -2.43 -2.30 -2.51 -2.43 0.84", "98 (Ga2Zn2) 1.87 2.12 -3.47 -3.29 -3.59 -3.49 0.22", "99 (Zn4) 1.94 2.04 1.50 1.42 1.54 1.49 0.93", "100 (Ga2Zn) 1.81 2.02 4.98 4.53 5.23 4.99 0.71", "101 (GaZn3) 1.89 2.08 -3.10 -2.96 3.21 -3.10 0.99", "102 (GaZn3) 1.83 2.40 3.78 3.60 3.88 3.77 0.81", "103 (Ga2Zn2) 1.86 2.23 4.32 4.17 4.40 4.33 0.47", "104 (Ga2Zn) 1.85 1.95 -3.06 -2.92 -3.22 -3.08 0.75", "105 (GaZn3) 1.91 1.98 1.85 1.76 1.85 1.84 0.18", "106 (Zn3) 1.84 1.94 4.12 3.68 4.35 4.14 0.69", "107 (Ga2Zn) 1.81 1.98 4.86 4.59 4.99 4.86 0.76", "108 (GaZn3) 1.95 2.15 -1.92 -1.79 -2.03 -1.93 0.82", "109 (Ga2Zn) 1.86 1.93 3.98 3.74 4.11 3.99 0.26", "110 (GaZn3) 1.89 2.05 2.49 2.37 2.56 2.49 0.25", "111 (Ga2Zn) 1.83 2.00 5.85 5.47 6.03 5.87 0.36", "112 (Ga2) 1.80 1.81 4.20 3.94 4.35 4.22 0.90", "113 (Ga3) 1.81 1.93 5.28 4.87 5.49 5.30 0.35", "114 (Ga2Zn) 1.86 1.96 6.06 5.66 6.25 6.07 0.68", "115 (Ga2Zn) 1.81 1.91 5.68 5.32 5.86 5.69 0.45", "116 (GaZn3) 1.94 2.10 -4.92 -4.76 -5.04 -4.92 0.22", "117 (Ga2Zn) 1.81 2.16 4.68 4.31 4.87 4.70 0.61", "118 (Ga2Zn) 1.83 1.98 5.75 5.34 5.95 5.77 0.54", "119 (Ga2Zn) 1.83 1.93 5.17 4.87 5.35 5.18 0.71", "120 (GaZn3) 1.89 2.06 1.67 1.67 1.67 1.67 0.86", "121 (Ga3) 1.85 1.89 4.12 3.78 4.30 4.14 0.23", "122 (GaZn3) 1.90 2.22 -3.35 -3.29 -3.45 -3.35 0.34", "123 (Ga2Zn) 1.83 2.05 6.08 5.70 6.26 6.10 0.71", "124 (Zn3) 1.87 1.89 4.13 3.74 4.35 4.14 0.38", "125 (GaZn2) 1.84 2.03 3.68 3.37 3.87 3.69 0.18", "126 (Ga2Zn) 1.85 1.98 -5.19 -4.96 -5.37 -5.21 0.85", "127 (GaZn3) 1.87 2.09 -3.63 -3.50 -3.74 -3.64 0.41", "128 (Ga2Zn) 1.82 1.96 5.59 5.23 5.79 5.60 0.42", "129 (GaZn2) 1.78 1.91 -4.92 -4.59 -5.12 -4.94 0.96", "130 (GaZn3) 1.84 2.21 -2.12 -2.00 -2.26 -2.11 0.37", "131 (Ga2Zn2) 1.82 2.39 -4.27 -4.14 -4.40 -4.28 0.86", "132 (Ga2Zn) 1.83 2.05 4.92 4.57 5.11 4.93 0.21", "133 (Ga3) 1.83 2.00 5.73 5.38 5.96 5.76 0.32", "134 (Ga2Zn) 1.88 1.96 4.23 3.90 4.42 4.24 0.35", "135 (GaZn3) 1.94 2.05 -1.87 -1.87 -1.95 -1.88 0.94", "136 (Ga2Zn) 1.84 1.98 5.73 5.36 5.92 5.74 0.52", "137 (Ga2Zn2) 1.85 2.46 -2.96 -2.78 -3.11 -2.97 0.73", "138 (Ga2Zn2) 1.92 2.21 -2.71 -2.57 -2.81 -2.71 0.46", "139 (GaZn2) 1.84 2.00 5.34 4.96 5.53 5.35 0.42", "140 (GaZn3) 1.83 2.07 2.76 2.69 2.82 2.76 0.74", "141 (Ga2Zn) 1.84 2.00 5.74 5.39 5.92 5.75 0.12", "142 (GaZn2) 1.83 1.97 3.70 3.48 3.83 3.71 0.72", "143 (GaZn3) 1.92 2.05 1.94 1.86 1.98 1.94 0.35", "144 (Ga2Zn2) 1.90 2.35 -3.79 -3.70 -3.89 -3.81 0.48", "145 (GaZn3) 1.89 2.18 3.68 3.57 3.73 3.66 0.20", "146 (Ga2Zn) 1.84 1.89 5.86 5.41 6.07 5.88 0.20", "147 (Ga3) 1.86 1.89 5.40 4.97 5.64 5.42 0.41", "148 (Ga2Zn) 1.83 1.98 4.57 4.27 4.71 4.58 0.10", "149 (Ga2Zn) 1.82 1.93 5.44 5.08 5.61 5.46 0.55", "150 (Ga2Zn) 1.85 1.95 4.02 3.78 4.20 4.02 0.52", "151 (Ga2Zn2) 1.84 2.46 2.09 1.99 -2.23 2.09 0.98", "152 (GaZn2) 1.83 1.97 4.06 3.82 4.22 4.06 0.31", "153 (Zn4) 1.90 2.08 1.71 1.66 1.72 1.70 0.86", "154 (Zn4) 1.90 2.01 -1.43 -1.40 -1.45 -1.42 0.86", "155 (Ga2Zn) 1.84 2.02 4.64 4.41 4.77 4.65 0.43", "156 (Ga2Zn) 1.83 1.96 5.28 4.86 5.49 5.29 0.73", "157 (Ga3Zn) 1.87 2.27 -1.56 -1.44 -1.70 -1.58 0.53", "158 (Ga2Zn) 1.79 1.95 5.25 4.86 5.45 5.26 0.86", "159 (Ga2Zn2) 1.85 2.09 3.19 3.09 3.27 3.20 0.10", "160 (Ga3) 1.89 2.03 6.10 5.75 6.29 6.12 0.82", "161 (Ga2Zn) 1.86 1.98 5.07 4.64 5.30 5.07 0.55"], "mean_size_of_C_Q_MHz": {"all": {"r²SCAN": 4.22, "LAK": 3.97, "HSE06": 4.37, "semicore r²SCAN": 4.23}, "the 55 with 3 metals": {"r²SCAN": 5.08, "LAK": 4.74, "HSE06": 5.26, "semicore r²SCAN": 5.09}, "the 33 with 4 metals": {"r²SCAN": 2.77, "LAK": 2.66, "HSE06": 2.86, "semicore r²SCAN": 2.77}}}, "run_times": ["r²SCAN ground state, with core levels and field gradients, in VASP (162 atoms): 800 s on 16 vCPUs (AMD EPYC).", "LAK ground state, with core levels and field gradients, in VASP (162 atoms): 633 s on 16 vCPUs (AMD EPYC).", "HSE06 ground state, with core levels and field gradients, in VASP (162 atoms): 2,301 s on 16 vCPUs (AMD EPYC).", "semicore r²SCAN ground state, with core levels and field gradients, in VASP (162 atoms): 3,019 s on 16 vCPUs (AMD EPYC)."]}